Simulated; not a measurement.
{"formula": "LiBa4Ta3O12", "space_group": "P6_3mc", "property": "cell", "units": {"volume": "Å³ per atom", "a": "Å", "c": "Å"}, "notes": ["A calculated cell leaves out zero-point and thermal expansion, unless its method names them.", "The starting structure is a measured one from the Crystallography Open Database, with 40 atoms in the primitive cell.", "A method without structure_from relaxed the crystal itself. Its time sums all of its runs on this crystal, with any search of magnetic orders. A method with structure_from starts from that ground state, whose runs its time leaves out, and so does one with relaxed_again_from, which then relaxes the crystal by its own method. Runs on elements and free atoms, which many crystals share, are mostly left out too. Machines differ, so like runs' times can differ severalfold. K-points are counted before symmetry."], "caution": "Some of these results are doubtful; see the notes after them.", "calculated": {"the local density approximation": [{"method": "LDA", "program": "dft", "values": {"volume": 13.28, "a": 5.706, "c": 18.83}, "vCPU_hours": 0.69, "longest_run": "LDA single point (40 atoms, 98 k-points): 2.0 min on 4 vCPUs (AMD EPYC)"}], "GGAs": [{"method": "BLYP", "program": "dft", "values": {"volume": 14.76, "a": 5.907, "c": 19.535}, "vCPU_hours": 0.73, "longest_run": "BLYP single point (40 atoms, 98 k-points): 2.3 min on 4 vCPUs (AMD EPYC)"}, {"method": "PBE", "program": "dft", "values": {"volume": 14.24, "a": 5.839, "c": 19.293}, "vCPU_hours": 0.78, "longest_run": "PBE single point (40 atoms, 32 k-points, spin-polarised): 2.0 min on 4 vCPUs (AMD EPYC)"}, {"method": "PBEsol", "program": "dft", "values": {"volume": 13.68, "a": 5.762, "c": 19.029}, "vCPU_hours": 0.87, "longest_run": "PBEsol single point (40 atoms, 98 k-points): 2.1 min on 4 vCPUs (AMD EPYC)"}, {"method": "revPBE", "program": "dft", "values": {"volume": 14.58, "a": 5.883, "c": 19.455}, "vCPU_hours": 0.86, "longest_run": "revPBE single point (40 atoms, 98 k-points): 2.4 min on 4 vCPUs (AMD EPYC)"}, {"method": "RPBE", "program": "dft", "values": {"volume": 14.7, "a": 5.899, "c": 19.512}, "vCPU_hours": 0.7, "longest_run": "RPBE single point (40 atoms, 32 k-points, spin-polarised): 2.0 min on 4 vCPUs (AMD EPYC)"}], "GGAs with dispersion forces": [{"method": "PBE+D3", "program": "dft", "values": {"volume": 13.92, "a": 5.797, "c": 19.136}, "vCPU_hours": 0.37, "longest_run": "PBE+D3 single point (40 atoms, 98 k-points): 46 s on 4 vCPUs (AMD EPYC)"}, {"method": "revPBE+D3", "program": "dft", "values": {"volume": 13.96, "a": 5.803, "c": 19.15}, "vCPU_hours": 0.5, "longest_run": "revPBE+D3 single point (40 atoms, 98 k-points): 2.2 min on 4 vCPUs (AMD EPYC)"}], "meta-GGAs": [{"method": "r²SCAN", "program": "dft", "values": {"volume": 13.93, "a": 5.798, "c": 19.141}, "vCPU_hours": 0.76, "longest_run": "r²SCAN relaxation (40 atoms, 32 k-points, 8 steps): 37 s on 16 vCPUs (AMD EPYC)"}, {"method": "r²SCAN+D3", "program": "dft", "values": {"volume": 13.79, "a": 5.779, "c": 19.07}, "vCPU_hours": 0.67, "longest_run": "r²SCAN+D3 single point with band energies (40 atoms, 32 k-points, bands at 40 k-points): 39 s on 16 vCPUs (AMD EPYC)"}, {"method": "r²SCAN+D4", "program": "dft", "values": {"volume": 13.85, "a": 5.787, "c": 19.102}, "vCPU_hours": 0.73, "longest_run": "r²SCAN+D4 relaxation (40 atoms, 32 k-points, 8 steps): 49 s on 16 vCPUs (AMD EPYC)"}, {"method": "r²SCAN+rVV10", "program": "dft", "values": {"volume": 13.77, "a": 5.777, "c": 19.058}, "vCPU_hours": 0.6, "longest_run": "r²SCAN+rVV10 single point with band energies (40 atoms, 32 k-points, bands at 40 k-points): 37 s on 16 vCPUs (Intel Xeon)"}], "hybrid functionals": [{"method": "B3LYP", "program": "dft", "values": {"volume": 14.35, "a": 5.852, "c": 19.35}, "vCPU_hours": 1.4, "longest_run": "B3LYP relaxation (40 atoms, 9 k-points, 8 steps): 87 s on 16 vCPUs (AMD EPYC)"}, {"method": "HSE06", "program": "dft", "values": {"volume": 13.89, "a": 5.791, "c": 19.136}, "vCPU_hours": 1.6, "longest_run": "HSE06 relaxation (40 atoms, 9 k-points, 6 steps): 50 s on 16 vCPUs (AMD EPYC)"}, {"method": "HSE06+D3", "program": "dft", "values": {"volume": 13.47, "a": 5.734, "c": 18.92}, "vCPU_hours": 1.6, "longest_run": "HSE06+D3 relaxation (40 atoms, 9 k-points, 9 steps): 3.4 min on 16 vCPUs (Intel Xeon)"}, {"method": "HSEsol", "program": "dft", "values": {"volume": 13.52, "a": 5.739, "c": 18.957}, "vCPU_hours": 3.0, "longest_run": "HSEsol relaxation (40 atoms, 9 k-points, 8 steps): 7.0 min on 16 vCPUs (Intel Xeon)"}, {"method": "PBE0", "program": "dft", "values": {"volume": 13.89, "a": 5.79, "c": 19.134}, "vCPU_hours": 2.0, "longest_run": "PBE0 relaxation (40 atoms, 9 k-points, 7 steps): 3.4 min on 16 vCPUs (AMD EPYC)"}, {"method": "r²SCAN0", "program": "dft", "values": {"volume": 13.74, "a": 5.771, "c": 19.056}, "vCPU_hours": 1.7, "longest_run": "r²SCAN0 relaxation (40 atoms, 9 k-points, 8 steps): 2.0 min on 16 vCPUs (Intel Xeon)"}, {"method": "r²SCANh", "program": "dft", "values": {"volume": 13.85, "a": 5.787, "c": 19.107}, "vCPU_hours": 1.3, "longest_run": "r²SCAN single point with band energies (40 atoms, 32 k-points, bands at 4 k-points): 89 s on 4 vCPUs (AMD EPYC)"}]}, "notes_on_the_results": {"notes_on_several_methods": [{"methods": "all", "note": "Its relaxation moved far from the starting structure, so its bonding may differ from the real crystal's."}]}}